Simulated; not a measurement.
{"formula": "Y2Rh3CuGe4", "space_group": "P-4m2", "property": "Bader charges", "method": {"name": "r²SCAN, with Bader's analysis of the density", "program": "our DFT code", "known_error": "In our tests on over 100 crystals, our DFT code's and VASP's mean charges of an element differed by 0.01 e in the median, and by about 0.3 e at most, in perchlorates, where our DFT code's match a calculation with all the electrons."}, "notes": ["Sites are numbered by element in the order of the structure's list, and are given only where an element's atoms differ by 0.05 e or more.", "A Bader charge is not an oxidation state: in a salt it's usually smaller, and in an alloy it also counts how the atoms share the space.", "Our own script averages the atoms' charges, and gives any maximum of the density on a bond between two like atoms of a non-metal or metalloid to those atoms.", "Electrons between the atoms, as in an electride, count as an atom's unless the density has a maximum there."], "values": {"mean_charges_e": {"Y": 1.78, "Rh": -1.03, "Cu": -0.12, "Ge": -0.09}, "charges_of_unlike_sites_e": {"Rh1": -0.82, "Rh2": -1.13, "Ge1": 0.09, "Ge2": 0.08, "Ge3": -0.26}, "mean_basin_volumes_Å3": {"Y": 15.6, "Rh": 20.5, "Cu": 14.5, "Ge": 16.9}}, "structure": {"cell": {"a": 4.179, "c": 10.013}, "sites": [["Y", "2g", 0, 0.5, 0.2531], ["Rh", "1a", 0, 0, 0], ["Rh", "2g", 0, 0.5, 0.6278], ["Cu", "1b", 0.5, 0.5, 0], ["Ge", "1c", 0.5, 0.5, 0.5], ["Ge", "1d", 0, 0, 0.5], ["Ge", "2g", 0, 0.5, 0.8681]], "relaxed_in": "r²SCAN", "starting_structure": "a calculated one from the Alexandria database"}, "ground_state": {"method": "r²SCAN", "program": "our DFT code", "energy_above_hull_meV_per_atom": 82, "magnetic_order": "none"}, "run_times": {"this_property": ["Our DFT code, r²SCAN single point with Bader charges (10 atoms, 486 k-points): 80 s on 4 vCPUs (Intel Xeon)."]}}